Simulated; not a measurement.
{"formula": "Ba12SrAu6", "space_group": "Im-3", "property": "orbital make-up of the electronic states", "method": {"name": "r²SCAN, with Löwdin's projections of the states", "program": "our DFT code", "known_error": "In our tests on 61 crystals, our DFT code and VASP agreed within 0.05 eV on a centre and 1 point on a share nine times in ten, but another choice of orbitals often changes a share by 10 to 60% of itself, and typically moves a centre by 0.1 eV, or by 0.3 for an early metal's d and 0.7 for a metal's p."}, "notes": ["Our DFT code projects the states on free atoms' orbitals, made orthogonal by Löwdin's method, and our own script averages over energy, so counts and shares are approximate.", "The values leave out spin–orbit coupling.", "The remaining notes are on the crystal's structure and ground state.", "r²SCAN can give a metal moments that are too large, or that the real one lacks, and can choose the wrong order."], "caution": "Some of these results are doubtful; see the notes after them.", "structure": {"cell": {"a": 12.12}, "sites": [["Ba", "24g", 0, 0.1775, 0.3225], ["Sr", "2a", 0, 0, 0], ["Au", "12e", 0.1222, 0, 0.5]], "relaxed_in": "r²SCAN", "starting_structure": "a calculated one from the Alexandria database"}, "values": {"filled_shells": null, "shares_at_the_fermi_level_percent": null}, "ground_state": {"method": "r²SCAN", "program": "our DFT code", "energy_above_hull_meV_per_atom": 32, "magnetic_order": "ferromagnetic", "kind_of_order_is_decided_in_this_method": false}, "notes_on_the_results": {"notes": ["A run for this analysis departs from the ground state's: a moment differs by 0.71 μB. So one of the two isn't converged, or they are in different states. For that reason its figures, which follow, don't count as the crystal's values. Filled states per atom, of the shells that this analysis covers, with their centre, and in brackets their mean energies around the 10% and the 90% mark: Ba 5p, 6.0 electrons at −14.56 eV (−14.74 to −14.42); Au 5d, 9.8 electrons at −4.69 eV (−5.28 to −4.27). Energies are from the Fermi level, and states are counted down to −12 eV, or −17 for Ba 5p. A shell may have gaps between its marks, and a little weight in a distant band can pull either one far out.", "A run for this analysis departs from the ground state's: a moment differs by 0.71 μB. So one of the two isn't converged, or they are in different states. For that reason its figures, which follow, don't count as the crystal's values. States at the Fermi level, per eV and per atom of each element: Ba 5d 0.935, Sr 4d 0.504 and Au 5d 0.024. So the states there are 75% Ba 5d, 3% Sr 4d, 1% Au 5d and 20% in other orbitals. The d shells of Ba and Sr are wide enough to take in part of their neighbours' states, so their shares can be too high. All the states, of both spins, per eV and atom: 0.782 at the Fermi level. Below it they average 0.910 over 0.3 eV and 0.625 over 1.5 eV, and above it 1.066 and 1.289. Within 1.5 eV of the Fermi level, and averaged over about 0.1 eV, that density is highest (2.31) at +0.90 eV, and stays above half of that from +0.68 to +1.13 eV. It is lowest (0.056) at the lower end of that range."]}, "run_times": {"this_property": ["Our DFT code, r²SCAN single point with density of states, 8 runs (19 atoms, 8×8×8 k-mesh for the density of states, spin-polarised): from 3.3 min (4×4×4 k-mesh) to 9.4 min (7×7×7 k-mesh) on 16 vCPUs, summing to 42 min.", "Of these, the runs added for the analysis of the shells (methods run: r²SCAN) used 5.3 vCPU-hours.", "Of these, the runs added for the analysis of the Fermi level (methods run: r²SCAN) used 5.8 vCPU-hours.", "A calculation may also rest on runs that weren't added for it."]}}